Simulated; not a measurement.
{"formula": "ZnScInF6", "space_group": "P312", "property": "refractive index and optical absorption", "method": {"name": "r²SCAN by independent particles, moved to HSE06's gap, without excitons, local fields, phonons or spin–orbit coupling", "program": "dft", "known_error": "In our tests on 54 crystals with direct gaps over 1.2 eV, it missed the refractive index measured below the gap by 3% on average, while Abbe numbers were about a quarter too high, and absorption near the edge was often only half the measured."}, "notes": ["The onsets rest on HSE06's gap, which is too narrow in such halides, and leave out excitons, which lower a real edge and so take back part of that error. In our tests on five, that gap lay from 1.5 eV under the measured edge of absorption to 0.3 above it.", "The remaining notes are on the crystal's structure and ground state.", "The gap of a halide in r²SCAN is typically 25 to 35% too narrow, by our tests."], "structure": {"cell": {"a": 5.464, "c": 5.86}, "sites": [["Zn", "1a", 0, 0, 0], ["Sc", "1c", "1/3", "2/3", 0], ["In", "1f", "2/3", "1/3", 0.5], ["F", "6l", 0.0497, 0.3352, 0.811]], "relaxed_in": "r²SCAN", "starting_structure": "a calculated one from the Alexandria database"}, "values": {"refractive_index_at_long_wavelengths": 1.61, "electronic_permittivity": 2.59, "refractive_index_at_589_nm": 1.64, "refractive_index_at_589_nm_by_polarisation": {"across c": 1.64, "along c": 1.63}, "birefringence_at_long_wavelengths": 0.012, "birefringence_at_589_nm": 0.014, "abbe_number": 27, "onset_of_direct_absorption_at_1_per_μm_eV": 5.08, "onset_above_band_gap_eV": 0.2, "onset_of_direct_absorption_at_10_per_μm_eV": 5.3, "direct_absorption_at_589_nm_per_μm": 0, "efficiency_of_an_ideal_solar_cell_0.5_μm_thick_by_direct_absorption_percent": 0.0}, "ground_state": {"method": "r²SCAN", "program": "dft", "energy_above_hull_meV_per_atom": 67, "magnetic_order": "none"}, "notes_on_the_results": {"notes": ["Every transition is moved up by 0.79 eV, which makes the least direct gap 5.06 eV, as in HSE06. The band gap in HSE06 is 4.89 eV, and without phonons nothing is absorbed between the two.", "The transition across r²SCAN's least direct gap, at A, is allowed: its Kane energy 2|p|²/m is 1.94 eV, as a mean over polarisations (0.00 across c and 5.8 along c).", "Some polarisation reaches 1 per μm at 5.06 eV, and at 5.25 eV all of them do, a spread of 0.19 eV. By axis, it is first reached at 5.25 eV across c and 5.06 eV along c.", "Up to 12 eV, the mean ε₂, smoothed, has 6 peaks, of which the lowest in energy and the most prominent are 3.4 at 5.7 eV, 3.2 at 6.8 eV, 2.9 at 9.0 eV and 2.6 at 11.5 eV."]}, "run_times": {"this_property": ["HSE06 single point with band energies (9 atoms, 4×4×4 k-mesh, bands at 1 k-point): 22 s on 16 vCPUs (AMD EPYC).", "r²SCAN single point with independent-particle optics, 2 runs (9 atoms, 5×5×5 k-mesh): 10 s (1 k-point for the optics, 23 empty bands) and 4.8 min (37 empty bands) on 4 vCPUs (AMD EPYC).", "Together these used 26 vCPU-minutes."]}}